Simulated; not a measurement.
{"fragment": "SiH2F2", "formula": "SiH2F2", "face": "W(110)", "about": "Part of a network of reactions for the thermal atomic layer deposition of W on itself. The slab was cut from the crystal at rev-vdW-DF2's lattice (a = 3.172 Å), and is 6.7 Å thick, with its lowest 50% of atoms held. In rev-vdW-DF2's tests of this slab with Cl, CO and an adatom, a finer k-mesh than the energies' moved an energy of adsorption by up to 0.04 eV (2.1%), a wider cell (where the site was the same) by 0.010 eV (0.5%), and more held layers by 0.02 eV (0.8%), where the percentages are of those energies' mean size.", "method": "Plane-wave PAW DFT. rev-vdW-DF2 made the structures and vibrations, from starts that learned potentials proposed, and r²SCAN+rVV10, optB88-vdW and RPBE are single points on those structures. optB88-vdW is close kin to rev-vdW-DF2, so their agreement shows little, and RPBE has no dispersion, so it binds large fragments too weakly. A star marks what is adsorbed. Each fragment is alone in its cell on a clean face, where a film that grows is crowded and rough. Energies are electronic, with no zero-point energy unless they say so. The slab is W64, with its lowest 32 atoms held, in a cell of 1.14 nm² by 22.5 Å, with a dipole correction. Its k-mesh is 3×3 for structures and 3×3 for energies, which are extrapolated from a Gaussian smearing of 0.2 eV. Each energy had a search for lower electronic states. rev-vdW-DF2's also tested for a magnet, and the other methods have spin only where it found one. Free molecules and solids were relaxed in rev-vdW-DF2 too, in cells and meshes of their own, and each method has one cutoff for them and the slab. Atoms count as bonded within 1.22 times the sum of their covalent radii plus 0.1 Å, and hollows of different stacking aren't told apart. Wavenumbers are with the slab held still, so by the reduced mass the stretch of a bond to one of its atoms is too low, by up to about half where that atom is much the lighter.", "search": "The learned potential PET-MAD relaxed 112 starts, which were made by bringing the free molecule down onto the face, and as that could put its centre on the slab, 48 more that were docked. It then tried 64 changes to the lowest. Another learned potential relaxed 144 more starts. DFT relaxed 4 of the proposed structures.", "known_errors": ["Against 9 binding energies of H, O and small molecules on Ru, Rh and Ir, derived from measurements, the mean absolute error was 0.33 eV (29% of the mean size) in rev-vdW-DF2, 0.49 (43%) in r²SCAN+rVV10, 0.33 (29%) in optB88-vdW and 0.29 (25%) in RPBE. In rev-vdW-DF2, all of them were too strong. RPBE's error is mostly that of NH₃ and two alkanes, which it binds too weakly or not at all. In rev-vdW-DF2, 7 differences between them of over 0.2 eV (0.61 on average) were 25% off, and 100% had the right sign. So rev-vdW-DF2 missed our pass mark (0.2 eV and 25%, with differences under 50% off and 85% right in sign). Trends between faces are barely tested. No measured case had a halogen, a precursor or a large ligand, or was on Mo or a compound.", "A random 75 early fragments were searched again, about three times as hard and from another seed. In rev-vdW-DF2 that found a state over 0.1 eV lower (3% of a mean formation energy) in 6 of them, by at most 0.8 eV. The larger ones among them had had about 50 to 65 starts on PET-MAD, where later ones have 112."], "first_starts_that_became_something_else_on_PET-MAD": {"SiHF2* + H*": 40}, "adsorption_energy_eV": {"reaction": "SiH2F2(g) → SiH2F2*", "rev-vdW-DF2": -2.27, "r²SCAN+rVV10": -2.71, "optB88-vdW": -2.13, "RPBE": -1.7, "range": "1.01 eV, 46% of their mean size (0.58 eV without RPBE)", "signs": "agree"}, "formation_energy_eV": {"reaction": "2 HF(g) + SiH4(g) → SiH2F2* + 2 H2(g)", "rev-vdW-DF2": -4.74, "r²SCAN+rVV10": -5.32, "optB88-vdW": -4.72, "RPBE": -3.92, "range": "1.40 eV, 30% of their mean size (0.60 eV without RPBE)", "signs": "agree"}, "desorption": {"about": "Whole, by detailed balance with an ideal gas, assuming that every collision sticks with no barrier, on 15 sites a nm². It may react sooner. The adsorbate's atoms vibrate harmonically on a rigid slab, with imaginary modes and those under 50 cm⁻¹ raised to that, which understates the entropy of what is loosely bound.", "°C": [200, 300, 400], "rev-vdW-DF2_zero_point_change_on_adsorbing_eV": -0.03, "free_energy_of_adsorption_at_10_Pa_eV": {"rev-vdW-DF2": [-1.04, -0.79, -0.54], "r²SCAN+rVV10": [-1.49, -1.23, -0.98], "optB88-vdW": [-0.9, -0.65, -0.4], "RPBE": [-0.47, -0.22, 0.03]}, "log10_rate_constant_per_s": {"rev-vdW-DF2": [-7.1, -3.0, -0.1], "r²SCAN+rVV10": [-11.9, -6.9, -3.4], "optB88-vdW": [-5.6, -1.8, 0.9], "RPBE": [-1.0, 2.0, 4.2], "range": [10.9, 8.9, 7.6], "range_without_RPBE": [6.3, 5.1, 4.3]}}, "in_rev-vdW-DF2": {"bonded": "Si to 4 W; H to 1 W (×2)", "bonds_to_the_slab_Å": {"Si2–W(s)": [2.56, 2.56, 3.08, 3.08], "H3–W(s)": [1.82], "H4–W(s)": [1.82]}, "own_bonds_Å": {"F1–Si2": 1.62, "Si2–H3": 1.74, "Si2–H4": 1.74, "Si2–F5": 1.62}, "bader_charge_e": -0.7, "bader_charges_e": {"F1": -0.86, "Si2": 2.05, "H3": -0.51, "H4": -0.51, "F5": -0.86}, "work_function_eV": {"clean": 5.02, "with_it": 5.44}, "d_band_centre_of_the_bonded_atoms_when_clean_eV": 0.0, "largest_move_of_a_slab_atom_Å": 0.07, "wavenumbers_cm-1": "32 121 126 160 192 309 357 476 480 786 819 1050 1083 1635 1641", "poses_and_their_eV_above_it_on_the_structures_mesh": [["Si to 4 W; H to 1 W (×2)", 0.0], ["Si to 2 W; H to 1 W (×2)", 0.07]], "structure_Å": "F1 0.00 0.00 3.08; Si2 1.03 -0.73 2.07; H3 2.03 0.68 1.88; H4 0.04 -2.14 1.88; F5 2.06 -1.46 3.09; W(s) 0.12 -2.03 0.07; W(s) -0.83 0.58 0.00; W(s) 2.90 -2.05 0.00; W(s) 1.96 0.57 0.07"}, "run_times": ["a search for a fragment's poses with the learned potential PET-MAD (69 atoms): 509 s on 16 vCPUs (AMD EPYC).", "relaxations with a learned potential, and not DFT (69 atoms): 22 s on one shared H100.", "rev-vdW-DF2 relaxation of a slab, 5 runs (64 to 69 atoms): 78 to 348 s each on 16 vCPUs (AMD EPYC, Intel Xeon).", "rev-vdW-DF2 single point on a slab, with a search for lower electronic states, 4 runs (64 to 69 atoms): 35 to 667 s each on 16 vCPUs (AMD EPYC, Intel Xeon).", "r²SCAN+rVV10 single point on a slab, with a search for lower electronic states, 2 runs (64 to 69 atoms): 125 to 196 s each on 16 vCPUs (AMD EPYC, Intel Xeon).", "optB88-vdW single point on a slab, with a search for lower electronic states, 2 runs (64 to 69 atoms): 75 to 108 s each on 16 vCPUs (AMD EPYC).", "RPBE single point on a slab, with a search for lower electronic states, 2 runs (64 to 69 atoms): 36 to 47 s each on 16 vCPUs (AMD EPYC).", "rev-vdW-DF2 force constants of an adsorbate by finite differences in the DFT code (69 atoms): 2,133 s on 16 vCPUs (Intel Xeon)."]}